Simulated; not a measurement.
{"series": "CH4* → CH3* + H* on Mo₃Si(110)", "what_changes": "the layer that covers the face", "about": "These values are gathered from the members' own records, and the series may have further members that aren't given here. A pair of members is compared in the methods that have both. The methods disagree on it if two put it in opposite orders, each by more than any stated margin, and it's otherwise too close to tell if one is within that margin. Signs are counted likewise. A percentage is null where the mean size is within the margin. Agreement between methods doesn't show that they're right.", "quantities": [{"quantity": "the top above the free molecule, in eV", "methods_and_checks": ["Plane-wave PAW DFT. rev-vdW-DF2 made the structures and vibrations, from starts that learned potentials proposed, and r²SCAN+rVV10, optB88-vdW and RPBE are single points on those structures. optB88-vdW is close kin to rev-vdW-DF2, so their agreement shows little. RPBE has no dispersion, so it binds large fragments too weakly, to the slab and to each other. A star marks what is adsorbed. Energies are electronic, with no zero-point energy unless they say so. PET-MAD ran with D3 dispersion. A covered cell keeps its whole layer, and no barrier to getting through that is counted. Against 15 barriers of small molecules on Ru, Rh, Ir and NiAl, derived from measurements (three are those of functionals that match molecular beams, one of them RPBE), the mean absolute error was 0.41 eV (46% of the mean size) in rev-vdW-DF2, 0.50 (55%) in r²SCAN+rVV10, 0.35 (39%) in optB88-vdW and 0.16 (18%) in RPBE. On average rev-vdW-DF2 put the 7 from the gas 0.56 eV (77%) too low, the 5 splittings on the surface 0.29 eV (31%) too low and the 3 recombinations 0.28 eV (22%) too high. In rev-vdW-DF2, 29 differences between them of over 0.2 eV (0.87 on average) were 58% off, and 86% had the right sign. So rev-vdW-DF2 missed our pass mark (0.2 eV and 25%, with differences under 50% off and 85% right in sign). RPBE met it. Trends between faces are barely tested. No measured case had a halogen, a precursor or a large ligand, or was on Mo or a silicide. That check is of clean faces. Among spectators only two values were checked, water's binding among O on Ru and CO's barrier to burning among O on Rh (with 0.44 of a layer, against the measured 0.5), and the mean absolute error was 0.18 eV (20% of the mean size) in rev-vdW-DF2, 0.33 (37%) in r²SCAN+rVV10, 0.18 (21%) in optB88-vdW and 0.27 (30%) in RPBE. These are too few for a pass."], "members": [{"member": "none", "rev-vdW-DF2": 0.91, "r²SCAN+rVV10": 0.95, "optB88-vdW": 0.93, "RPBE": 1.39}, {"member": "CH3*, 10 in the cell, or 7.4 a nm²", "note": "Its own record lists doubts. ", "rev-vdW-DF2": 1.16, "r²SCAN+rVV10": 1.09, "optB88-vdW": 1.2, "RPBE": 2.11}], "agreement": {"margin": 0.05, "all methods but RPBE": {"on_each_member's_sign": {"agree": 2, "disagree": 0}, "on_each_pair's_order": {"agree": 1, "disagree": 0}}, "all methods": {"on_each_member's_sign": {"agree": 2, "disagree": 0}, "on_each_pair's_order": {"agree": 1, "disagree": 0}}, "r²SCAN+rVV10 against rev-vdW-DF2": {"on_each_member's_sign": {"agree": 2, "disagree": 0}, "on_each_pair's_order": {"agree": 1, "disagree": 0}, "mean_difference": -0.015, "mean_absolute_difference_as_percent_of_the_mean_size": 5.3, "mean_absolute_difference_in_changes_between_members_as_percent_of_their_mean_size": 44.0}, "optB88-vdW against rev-vdW-DF2": {"on_each_member's_sign": {"agree": 2, "disagree": 0}, "on_each_pair's_order": {"agree": 1, "disagree": 0}, "mean_difference": 0.03, "mean_absolute_difference_as_percent_of_the_mean_size": 2.9, "mean_absolute_difference_in_changes_between_members_as_percent_of_their_mean_size": 8.0}, "RPBE against rev-vdW-DF2": {"on_each_member's_sign": {"agree": 2, "disagree": 0}, "on_each_pair's_order": {"agree": 1, "disagree": 0}, "mean_difference": 0.715, "mean_absolute_difference_as_percent_of_the_mean_size": 69.1, "mean_absolute_difference_in_changes_between_members_as_percent_of_their_mean_size": 188.0}}}]}